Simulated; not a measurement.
{"formula": "WMo2Se2S4", "space_group": "P3m1", "property": "second-order optical susceptibility", "method": {"name": "r²SCAN perturbation theory to third order, for the electrons at low frequency with the ions held, on the structure from r²SCAN+rVV10", "program": "The DFT code, with our own scripts for the figures over directions", "known_error": "In our tests on CdTe, ZnGeP₂, GaAs and ZnO, whose gaps in r²SCAN are under 1.5 eV, the largest entries were 1.2, 1.2, 1.35 and 3.2 times those measured with infrared light (ZnO's by Zu et al., arXiv:2304.14532), and a smaller entry was far rougher."}, "notes": ["The response has local fields but no excitons, and keeps r²SCAN's own gap, which is about 1.1 eV on its k-mesh, though a mesh can miss the band edges.", "d is half of χ⁽²⁾, in Voigt's notation with x along a and z along c. Symmetry, and Kleinman's at low frequency, gives the entries that aren't listed, and all change sign in the inverted crystal.", "A powder's d is Kurtz and Perry's root mean square over orientations, which ignores phase matching. The largest d is a size, without its sign.", "The values leave out spin–orbit coupling.", "The remaining notes are on the crystal's structure and ground state.", "With spin–orbit coupling a gap in r²SCAN+rVV10 is usually too narrow, so it needn't be nearer the real one than the gap without."], "caution": "The crystal's structure or ground state is in some doubt; see the notes after the results.", "values": {"powder_d_pm_per_V": 5.51, "largest_d_with_pump_and_harmonic_polarised_alike_pm_per_V": 8.07, "light_polarised_for_that_d": "along c", "d_pm_per_V": {"d33": -8.07, "d31": 4.73, "d22": -3.69}, "refractive_indices_for_light_polarised": {"across c": 3.789, "along c": 2.304}, "miller_ratio_pm_per_V": 0.005}, "structure": {"cell": {"a": 3.214, "c": 19.592}, "sites": [["W", "1a", 0, 0, 0], ["Mo", "1a", 0, 0, 0.3573], ["Mo", "1b", "1/3", "2/3", 0.6729], ["Se", "1b", "1/3", "2/3", 0.0866], ["Se", "1b", "1/3", "2/3", 0.9134], ["S", "1a", 0, 0, 0.5942], ["S", "1a", 0, 0, 0.7517], ["S", "1b", "1/3", "2/3", 0.2786], ["S", "1b", "1/3", "2/3", 0.436]], "relaxed_in": "r²SCAN+rVV10", "starting_structure": "a calculated one from the Alexandria database"}, "ground_state": {"method": "r²SCAN+rVV10", "program": "dft", "energy_above_hull_meV_per_atom": 41, "magnetic_order": "none"}, "notes_on_the_results": {"notes": ["Miller's ratio is the powder's d over the cube of the mean linear susceptibility. The run bounds its own numerical error at 0.01 pm/V in an entry of d.", "The remaining notes are on the crystal's structure and ground state.", "In a separate calculation of its elastic constants at 0 K, a strain lowered the structure's energy, so it came out mechanically unstable. These values are for it undistorted.", "Another structure of this formula, one from the Materials Project in space group P3m1 too but with its atoms arranged differently, lies 6 meV per atom below the crystal.", "At its size, the gap in r²SCAN+rVV10 is typically 20 to 40% too narrow, by our tests, and can be under half the real one."]}, "run_times": {"this_property": ["r²SCAN DFPT Raman tensors and χ⁽²⁾ with their ground state (9 atoms, 98 k-points, 675-point k-mesh for the density and further k-points of its own for the field's response): 1.8 min on 16 vCPUs (AMD EPYC)."]}}